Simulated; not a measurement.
{"formula": "Sc4GeAsSe2", "space_group": "P2/m", "property": "plasma frequency and Fermi velocity", "method": {"name": "r²SCAN", "program": "The DFT code and BoltzTraP2 26.3.1", "known_error": "In our tests on 28 metals, its plasma frequencies missed the measured ones by 13% in the median and were mostly too high, most of all in the magnets Fe and FeSn, at 1.7 and 2.6 times the measured."}, "notes": ["BoltzTraP2 interpolated the bands from 882 irreducible k-points. The sums over the Fermi surface are at 300 K, without spin–orbit coupling. The plasma frequency is Drude's, unscreened. All electrons are taken to have one mean free path λ, which isn't calculated. Correlations that make electrons heavier are left out."], "structure": {"cell": {"a": 6.704, "b": 3.875, "c": 6.75, "beta": 109.31}, "sites": [["Sc", "2m", 0.2519, 0, 0.7647], ["Sc", "2n", 0.2428, 0.5, 0.2362], ["Ge", "1a", 0, 0, 0], ["As", "1e", 0.5, 0.5, 0], ["Se", "1f", 0, 0.5, 0.5], ["Se", "1g", 0.5, 0, 0.5]], "relaxed_in": "r²SCAN", "starting_structure": "a calculated one from the Alexandria database"}, "values": {"plasma_frequency_eV": 3.72, "rms_fermi_velocity_1e5_m_per_s": 6.54, "resistivity_times_mean_free_path_1e-16_ohm_m2": 23.5, "lowest_plasma_frequency_eV": 3.6, "highest_plasma_frequency_eV": 3.79, "resistivity_times_mean_free_path_along_best_axis_1e-16_ohm_m2": 22.7, "resistivity_times_mean_free_path_along_worst_axis_1e-16_ohm_m2": 24.7}, "ground_state": {"method": "r²SCAN", "program": "dft", "energy_above_hull_meV_per_atom": 0, "magnetic_order": "none"}, "notes_on_the_results": {"notes": ["The plasma frequency is 3.79 eV along b, 3.76 along a and 3.60 normal to the ab plane, with a root mean square of 3.72. On their own k-mesh, these sums have 0.26 states per eV and atom at the Fermi level.", "The resistivity times λ is 22.7 × 10⁻¹⁶ Ω m² along b, 23.0 at 5° from the normal to the bc plane and 24.7 at 5° from c, with a harmonic mean of 23.5."]}, "run_times": {"this_property": ["r²SCAN single point with band energies, 5 runs (8 atoms, 250 k-points): from 11 s (bands at 126 k-points) to 31 s (bands at 882 k-points) on 16 vCPUs (AMD EPYC), summing to 88 s.", "BoltzTraP2, band interpolation and Boltzmann transport, 3 runs (8 atoms, 5 bands): from 5 s (360 irreducible k-points) to 8 s (882 irreducible k-points) on 4 vCPUs (AMD EPYC), summing to 19 s.", "Together these used 25 vCPU-minutes."]}}